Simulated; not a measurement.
{"formula": "FeBr2", "space_group": "C2/m", "property": "one free layer's structure and bands, and the energy to peel it off the crystal", "method": {"name": "r²SCAN+U+rVV10 (U = 2.5 eV on Fe), with HSE06 for the gap that is marked so", "program": "dft", "known_error": "Layers with moments or a Hubbard U are all but untested against measurement, and in our tests of r²SCAN+rVV10 on others its exfoliation energies lay within the wide scatter of measurements for three crystals and 35% under the one measurement for a fourth, the gaps of 11 monolayers were on average a fifth narrower than tunnelling spectra give on a substrate (which itself narrows them), and the ionisation energies of three dichalcogenides were within 0.15 eV of the usual values on a substrate, so that with the narrow gaps their affinities came out 0.4 to 0.6 eV too large, while wide-gap BN's ionisation energy was 1.5 eV too small. Those tests were all without HSE06."}, "notes": ["Those differ slightly, which adds to the error of any difference between the runs, and can by itself fail a check.", "Here k is in the reciprocal vectors of the layer's cell.", "The layer's gap and levels depend on the Hubbard U, and on the program: in our tests on three such layers, two programs' gaps differed by 0.03 to 0.5 eV.", "The layer's values leave out spin–orbit coupling.", "The free layer keeps the order of spins that it has within the crystal, though the crystal as a whole is antiferromagnetic, and no other was tried.", "The shortest contact between the crystal's layers is Br–Br.", "The layer was relaxed with about 14 Å of vacuum between its images, keeping its symmetry, and wasn't tested for distortions or unstable vibrations. Its cell is converged to about 0.3% by its stress, with any steps made between relaxations in fixed cells.", "The space group and the ground state are the bulk crystal's, as are the sizes of the errors in the later notes, though their warnings about the method hold for the layer too.", "The remaining notes are on the crystal's structure and ground state.", "In our tests on five chlorides and bromides, the gap in r²SCAN with a U was up to 1.5 eV too narrow.", "r²SCAN+U+rVV10 can choose the wrong magnetic order, or give one to a crystal that really has none.", "With a U, an order of the d orbitals can distort a crystal far more than it really does."], "caution": "Some of these results are doubtful; see the notes after them.", "values": {"exfoliation_energy_meV_per_Å2": 13.5, "exfoliation_energy_meV_per_atom": 55, "layer_band_gap_eV": 2.6, "layer_gap_is_direct": false, "layer_least_direct_gap_within_one_spin_eV": 2.71, "layer_valence_top_at": "Γ", "layer_conduction_bottom_at": "k = (0, 0.5)", "layer_band_gap_hse06_eV": 3.02, "layer_ionisation_energy_eV": 6.96, "layer_electron_affinity_eV": 4.36, "layer_magnetic_order": "ferromagnetic", "layer_net_moment_μB_per_formula_unit": 4.0, "layer_thickness_between_outermost_nuclei_Å": 2.99, "layer_strain_when_freed_percent": 0.0, "layer_spacing_in_the_crystal_Å": 6.22, "shortest_contact_between_layers_Å": 3.89}, "structure": {"free_layer": {"layer_group_in_its_standard_setting": "c2/m11", "cell": {"a": 3.729, "b": 3.789, "gamma": 119.47}, "columns": ["element", "x", "y", "height_Å", "moment_within_its_sphere_μB"], "atoms": [["Fe", 0.0, 0.0, 0.0, 3.65], ["Br", 0.6656, 0.3311, -1.497, 0.09], ["Br", 0.3344, 0.6688, 1.497, 0.09]], "relaxed_in": "r²SCAN+U+rVV10 (U = 2.5 eV on Fe)"}, "bulk_crystal": {"cell": {"a": 6.598, "b": 3.729, "c": 6.219, "beta": 90.11}, "sites": [["Fe", "2a", 0, 0, 0], ["Br", "4i", 0.3339, 0, 0.7597]], "relaxed_in": "r²SCAN+U+rVV10 (U = 2.5 eV on Fe)", "starting_structure": "a measured one from the Crystallography Open Database"}}, "ground_state": {"method": "r²SCAN+U+rVV10", "program": "dft", "energy_above_hull_meV_per_atom": 0, "magnetic_order": "antiferromagnetic"}, "notes_on_the_results": {"notes": ["The edges of the layer's gap belong to opposite spins.", "Where the edges lie is less sure than the gap, since other valleys may come close.", "In HSE06, by the DFT code, at the same positions and without spin–orbit coupling, the layer's gap is 3.02 eV. The crystal's gap in HSE06 is 3.16 eV.", "Its electrons with a Hubbard U keep the orbitals that they fill in the crystal.", "The remaining notes are on the crystal's structure and ground state.", "The crystal's relaxation began in space group P-3m1 with 3 atoms in the primitive cell, and didn't keep that symmetry."]}, "run_times": {"this_property": ["r²SCAN+U+rVV10 single point, 7 runs (spin-polarised): from 9 s to 43 s (both of those: 6 atoms, 108 k-points) on 4 vCPUs (AMD EPYC), summing to 2.4 min.", "r²SCAN+U+rVV10 relaxation in a fixed cell, 3 runs (3 atoms, 36 k-points, spin-polarised, cell with vacuum, 3 steps): 18 to 19 s each on 4 vCPUs (AMD EPYC), summing to 56 s.", "r²SCAN+U+rVV10 single point with band energies, 2 runs (3 atoms, 36 k-points, spin-polarised, cell with vacuum): 19 s (bands at 37 k-points) and 32 s (bands at 100 k-points) on 4 vCPUs (AMD EPYC).", "HSE06 single point with band energies, 2 runs (spin-polarised): 18 s (3 atoms, 36 k-points, bands at 3 k-points) and 25 s (6 atoms, 60 k-points, bands at 4 k-points) on 16 vCPUs (AMD EPYC).", "PBEsol+U single point, 2 runs (3 atoms, 16 k-points, spin-polarised, cell with vacuum): 7 to 8 s each on 4 vCPUs (AMD EPYC).", "PBEsol+U search for the lowest filling of the orbitals (3 atoms, 16 k-points, spin-polarised, cell with vacuum, light settings): 16 s on 4 vCPUs (AMD EPYC).", "HSE06 single point with band energies (3 atoms, 36 k-points, bands at 3 k-points, spin-polarised): 87 s on 16 vCPUs (AMD EPYC).", "Together these used 53 vCPU-minutes."]}}